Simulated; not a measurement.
{"formula": "Si3N4", "space_group": "P31c", "property": "point defect", "of": {"defect": "Si vacancy", "site": ["Si", "6c", 0.082, 0.5125, 0]}, "method": {"name": "r²SCAN supercell at one k-point, searched from several starting structures in PBEsol, corrected for its size, and set against HSE06's band edges, with the energies of the states that are stable or nearly so from a larger supercell of 168 atoms", "program": "VASP 6.6.1, with our DFT code for the band edges and the permittivity, and pydefect 0.10.1 for the correction", "known_error": "This sort of defect wasn't checked systematically, but donors' levels deeper than 0.1 eV were 0.4 eV from measured ones on average, and anion vacancies' 0.6 eV; formation energies were 0.5 eV off for Schottky and Frenkel pairs, nearly all in halides, and a like calculation of neutral oxygen vacancies was 0.8 eV off; those tests had no larger supercell."}, "notes": ["At a charge of −2 or above, the vacancy's holes can bond the anions around it in many ways. So further starting structures brought those anions together, or moved one towards the empty site. The most promising new structures, if any, were also relaxed in r²SCAN, and count where it finds them clearly lower. A still lower one isn't ruled out.", "The remaining notes are on the crystal's structure and ground state.", "The gap in r²SCAN is typically 20 to 30% too narrow, by our tests."], "caution": "Some of these results are doubtful; see the notes after them.", "structure": {"cell": {"a": 7.752, "c": 5.62}, "sites": [["Si", "6c", 0.082, 0.5125, 0], ["Si", "6c", 0.0863, 0.8329, 0.2921], ["N", "2a", 0, 0, 0.2927], ["N", "2b", "1/3", "2/3", 0.9444], ["N", "6c", 0.0034, 0.6852, 0.0386], ["N", "6c", 0.0455, 0.3902, 0.2727]], "relaxed_in": "r²SCAN", "starting_structure": "a calculated one from the Materials Project"}, "values": {"host_band_gap_eV": 6.13, "stable_charges": [3, 2, 0, -1, -2, -3, -4], "further_charges_may_be_stable": true, "transition_levels": [{"charges": "+3/+2", "above_valence_band_eV": 0.71, "below_conduction_band_eV": 5.42}, {"charges": "+2/0", "above_valence_band_eV": 1.18, "below_conduction_band_eV": 4.96}, {"charges": "0/-1", "above_valence_band_eV": 1.5, "below_conduction_band_eV": 4.63}, {"charges": "-1/-2", "above_valence_band_eV": 2.25, "below_conduction_band_eV": 3.88}, {"charges": "-2/-3", "above_valence_band_eV": 3.56, "below_conduction_band_eV": 2.57}, {"charges": "-3/-4", "above_valence_band_eV": 4.07, "below_conduction_band_eV": 2.07}], "formation_energy_with_fermi_level_at_valence_band_top_eV": {"+4": 6.22, "+3": 6.03, "+2": 6.74, "+1": 8.17, "0": 9.1, "-1": 10.61, "-2": 12.86, "-3": 16.42, "-4": 20.49}, "formation_energy_with_fermi_level_in_mid_gap_eV": 6.72, "growth_for_these_energies": {"favours_the_defect": "most", "chemical_potentials_from_elements_at_0_K_eV": {"Si": -1.61}, "in_equilibrium_with": ["N₂ gas at 1000 K and 1 bar"]}, "opposite_growth": {"chemical_potentials_from_elements_at_0_K_eV": {"Si": 0.0}, "in_equilibrium_with": ["elemental Si"], "adds_to_formation_energy_eV": 1.61}, "unpaired_electrons": {"+3": 1, "+2": 0, "0": 2, "-1": 1, "-2": 0, "-3": 1, "-4": 0}, "capture_of_a_carrier": {"charge_before": -3, "captures": "hole", "zero_phonon_line_eV": 3.57, "relaxation_energy_eV": 1.81, "mean_phonon_energy_meV": 28, "huang_rhys_factor": 63.8, "classical_barrier_to_nonradiative_capture_eV": 0.43, "emission_peak_if_radiative_eV": 1.76, "emission_width_at_300_K_eV": 0.75}}, "ground_state": {"method": "r²SCAN", "program": "our DFT code", "energy_above_hull_meV_per_atom": 0, "magnetic_order": "none"}, "notes_on_the_results": {"notes": ["Charges from +4 to −4 were calculated, in a supercell of 84 atoms whose images lie 9.6 Å apart. There, at one mean-value k-point, away from Γ, VASP relaxed 143 defect structures with PBEsol, and then, with r²SCAN, the best at each charge that the defect held. A relaxation stops, often at its first step in the second functional, once it is predicted to gain under 4 meV more in the first or 8 meV in the second, and that gain is counted. One that runs out of steps may have up to 50 meV left. The size correction (after Kumagai and Oba) uses a static permittivity of 7.6 to 7.8 by axis. Each of two sites of Si had its own search through the charges. The numbers here are for the site Si1, on which the defect costs least in r²SCAN, to within 0.1 eV, in mid-gap.", "Aligned by the mean electrostatic potential, HSE06's valence-band top lies 0.70 eV below r²SCAN's, and its conduction-band bottom 0.10 eV above r²SCAN's, whose gap is 5.33 eV with the supercell's settings. Unless it is said below, a deep level stays put while those edges move, so its depth changes by that edge's shift.", "With r²SCAN, VASP also relaxed the states that are stable or nearly so in a larger supercell, of 168 atoms whose images lie 13.4 Å apart, and corrected them likewise. That changed their energies by +0.29 eV at +4, +0.28 eV at +3, +0.27 eV at +2, −0.13 eV at +1, −0.02 eV at 0, +0.02 eV at −1, 0.00 eV at −2, −0.06 eV at −3 and −0.23 eV at −4. The results include those changes, while the structures, the relaxation that follows a capture and any other state's energy are the first cell's. Counting from the valence-band top, the first cell alone gave (+3/+2) at 0.73 eV; (+2/0) at 1.32 eV; (0/−1) at 1.46 eV; (−1/−2) at 2.28 eV; (−2/−3) at 3.62 eV; (−3/−4) at 4.24 eV. A still larger cell might move (+2/0) and (−3/−4) by up to as much again, either way.", "The level (+2/0) takes more than one electron at once (negative U), and there the charge +1 lies 0.25 eV higher.", "At a charge of −4, its 4 nearest N (at first 1.74 Å away) move about 0.2 Å outwards. At a charge of −3, with one unpaired electron and 71% of the atoms' spin on one N, its 4 nearest N (at first 1.74 Å away) move about 0.15 Å outwards. At a charge of −2, one N atom nearby moves 1.0 Å away from the site, and then has 1 N at 1.51 Å and 2 Si at 1.68 to 1.74 Å. At a charge of −1, with one unpaired electron and 67% of the atoms' spin on one N, its 4 nearest N (at first 1.74 Å away) move by 0.1 to 0.9 Å outwards, and two N have formed a bond of 1.52 Å. At a charge of 0, with two unpaired electrons and 74% of the atoms' spin on two N, its 4 nearest N (at first 1.74 Å away) move by 0.1 to 0.9 Å outwards, and two N have formed a bond of 1.51 Å.", "At a charge of +4 it or the atoms near it can rearrange, but the best such structure that was found misses being stable by 0.19 eV where it comes nearest: one N atom nearby moves 2.4 Å, into the empty site, and then has 3 N at 1.33 to 1.39 Å.", "At a charge of −3 the defect can capture a hole from the valence-band top, which frees 3.57 eV. The atoms then move, by 3.8 amu^½ Å in mass-weighted distance, and give 1.81 eV to phonons, so the emission peaks at 1.76 eV. Of that relaxation, 0.23 eV is the correction for the cell's size, mostly for the ions' polarisation beyond it. The motion and its forces are only those within the cell. By the forces that set off that motion, the phonons' mean energy is 28 meV, and so the Huang–Rhys factor is 64. That makes the band 0.53 eV wide at half its height in the cold, and 0.75 eV at 300 K. The two states' parabolas cross 0.43 eV up, which is the classical barrier to capture without light. Any error in HSE06's gap passes into these energies. Stiff modes rule the phonons' mean energy, so the Huang–Rhys factor is a lower bound. The hole is taken from its band's edge, though by this method it first traps itself in this crystal, by perhaps 0.29 eV, which would lower the zero-phonon line by as much. In our tests in GaN, this method's emission peaks were 0.15 to 0.9 eV too low.", "The levels on the other site are only for information, and are from r²SCAN's energies in the first supercell, counted from HSE06's valence-band top. On Si2 it costs 0.65 eV more in mid-gap, and has (+3/+1) unsettled at 0.92 eV; (+1/0) at 1.18 eV; (0/−3) unsettled at 2.23 eV; (−3/−4) at 3.69 eV. Another site is within 0.1 eV of the cheapest somewhere in the gap, and its acceptor and deepest levels may differ from the reported site's by over 0.25 eV, so the real crystal may have both sites' levels. So a lower state on another site may have been missed.", "A separate search, for the crystal's doping limits, found this defect lower in the first supercell, with a formation energy at the valence-band top of 20.28 eV at a charge of −4, though perhaps on another site. So a stable charge or a level may be missing or wrong here.", "N₂ is taken as no richer than at 1000 K and 1 bar, and all else is at 0 K. With the Fermi level less than 1.01 eV below the conduction-band bottom its energy is below zero, so it would form until it had pushed the Fermi level back.", "The size correction reaches 5.0 eV in the first supercell, so the energy at a charge of +4, −2, −3 and −4 is less sure. Its structure at a charge of +3 and +2 isn't described here, and may differ by bonds that are broken or made. Each charge's spin was chosen at a k-point that splits degenerate levels, and in PBEsol unless another came close there, so a higher one may be the true one. Only the nearest neighbours are listed, so longer bonds may be left out. An element's sites are numbered in the order in which the structure lists them. HSE06 often makes so wide a gap too narrow, by a few tenths of an eV or, in the widest, by over 2 eV, so levels may lie further from one edge or both than is given, and one just inside the true gap may be missed. The edges' error also passes into the formation energies of charged states, and of those with a shallow or localised carrier.", "Another form of this crystal is 3 meV per atom lower, so this one may be unstable to a distortion that this supercell can't hold."]}, "run_times": {"this_property": ["Our DFT code, r²SCAN single point (28 atoms, 36 k-points): 8 s on 4 vCPUs (AMD EPYC).", "Our DFT code, HSE06 single point with band energies (28 atoms, 24 k-points, bands at 1 k-point): 51 s on 16 vCPUs (AMD EPYC).", "Our DFT code, r²SCAN single point with band energies (28 atoms, 80 k-points, bands at 4 k-points): 10 s on 4 vCPUs (AMD EPYC).", "Our DFT code, r²SCAN DFPT Γ-point phonons, permittivity and Born charges with their ground state (28 atoms, 36 k-points, further k-points of its own for the field's response): 52 s on 16 vCPUs (AMD EPYC).", "pydefect, finite-size charge corrections, 157 runs: 1 to 5 s each on 4 vCPUs, summing to 6.4 min.", "Its runs, timed or not, include those on the perfect crystal, and any on an element, but not those behind its hull of competing phases."]}}